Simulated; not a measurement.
{"material": "amorphous SiO₂/largely crystalline HfO₂ with an oxide layer of 75% Pm and 25% Lu", "family": "dipole layers between amorphous silica and largely crystalline hafnia", "design": {"dopant": "Pm", "codopant": "Lu", "share": 25}, "added_cations_1e14_per_cm2": {"Lu": 1.81, "Pm": 5.44}, "method": "Learned potentials made this structure. NEP89 quenched the two films, and PET-MAD relaxed them, and then, with every mass set to 25 u, melted the middle of the stack at 5000 K, held it at 3200 K for 4.5 ps, cooled it to 1400 K in 9 ps and then to 100 K, and relaxed it. r²SCAN in our DFT code at 500 eV (PAW, Γ point, dipole correction) then relaxed it for up to 12 steps, towards 0.12 eV/Å. Atoms tagged 0 stayed where the potentials put them, and those tagged 2 moved as one body. The undoped stacks' and crystalline oxides' values were calculated beforehand in our DFT code, with the same PAW files. A threshold shift is the vacuum step of a blank, which is the same stack with a layer of HfO₂, less this stack's. The learned potential is poor for open 4f shells, so it melted La in place of Pm, and only the DFT relaxation tells the two apart. There Pm is trivalent, with its 4f electrons held in the core, so their levels are left out of the gap.", "check_against_measurements": "This method missed its check: for six elements, differences between mean shifts were 0.32 V off, where 0.25 was allowed and predicting no change gives 0.44. That supports a large change's direction, and not its size. The other quantities are unchecked. No measured shift was compared for Lu. No measured shift was compared for Pm.", "limits": "There is no silicon channel, gate metal or fixed charge, and the layer was put at the interface by hand. The potentials have no explicit long-range electrostatics. PET-MAD's energies favour large dipoles more than r²SCAN's do, so it probably exaggerates differences between layers. The slab's free faces can set its gap. The melt's height is fixed by an assumed volume for each oxide, which the added thickness mostly repeats.", "note": "This is one small glass. Its step scatters from glass to glass by 0.6 to 1.2 V, depending on the layer, so only the mean of many is a prediction. A state's shares are as our DFT code divides it among the atoms, and another division would give other shares.", "caution": "Some of these results are doubtful; see the notes after them.", "zero_of_the_shifts": "The blank only adds HfO₂ to HfO₂, which should shift nothing, yet its vacuum step lies 0.26 ± 0.05 V from that of the stack with no layer, for an unknown cause. So the zero of these shifts is unsure by about that much, and those from the blank were mostly more negative than the measured ones.", "threshold_shift_of_all_cells_V": {"mean": -0.465, "standard_error": 0.071, "cells": 128, "mean_from_the_stack_with_no_layer": -0.201}, "r2SCAN": {"vacuum_step_hafnia_less_silica_eV": -0.324, "slab_gap_eV": 4.283, "highest_filled_state_shares": {"O": 0.93, "Si": 0.0, "Hf": 0.02, "Lu": 0.04, "Pm": 0.01}, "lowest_empty_state_shares": {"O": 0.53, "Si": 0.04, "Hf": 0.36, "Lu": 0.02, "Pm": 0.06}, "threshold_shift_V": -1.065, "largest_force_left_eV_per_angstrom": 0.032, "dopants": {"Lu": {"effective_coordination_number": 4.64, "oxygen_bond_angstrom": 2.185, "share_of_its_oxygens_on_Si": 0.5, "share_of_its_oxygens_on_Hf": 0.4}, "Pm": {"effective_coordination_number": 5.22, "oxygen_bond_angstrom": 2.357, "share_of_its_oxygens_on_Si": 0.43, "share_of_its_oxygens_on_Hf": 0.57}}, "Si_O_Si_bridges": 42, "oxygens_on_one_Si": 12, "O_O_bonds": 0}, "structure_from_the_learned_potentials": {"cell_angstrom": [10.5, 10.5, 29.0], "elements": "O O O Si O O Si Si O O O O O O Si O O Si Si O O O Si O O Si Si Si Si O O O Si Si O O O O O O O O O Si O Si O O O O O O Si Si Si O Si O Si O Si O O Si O Si Si O O O O O O O Hf O O O Hf O O O Hf O O O O Hf Hf Hf O Hf Hf Hf O Hf Hf O Hf O Hf Hf O O O Hf Hf O O O O O Hf O O O Hf O O O Hf Hf O Hf O Hf Hf O O O O O O O O O Hf O O O O O O O O O Lu O O O Pm Pm O O O O Pm O O Pm Lu Pm O Pm", "tags": "00101011101100111000011000001111010101111000110011001100011111110000110021212221121112122211212111211121221221111212221222212111111222112222121211111111111111111111", "positions_angstrom": [[1.993, 1.491, 8.635], [4.124, 2.274, 7.238], [0.108, 10.302, 10.982], [9.264, 4.665, 5.714], [8.737, 9.016, 9.804], [5.684, 2.677, 5.207], [4.623, 9.412, 9.178], [3.682, 4.092, 11.026], [8.344, 0.987, 10.261], [8.797, 4.752, 7.269], [6.626, 4.874, 16.865], [0.565, 5.966, 9.745], [2.145, 7.383, 7.699], [10.11, 0.345, 8.391], [7.116, 6.255, 9.564], [6.455, 6.649, 15.002], [3.469, 3.516, 9.489], [0.971, 0.713, 7.628], [4.201, 2.12, 5.633], [4.209, 0.537, 5.271], [8.827, 8.846, 5.724], [7.103, 8.984, 14.338], [9.465, 10.455, 9.813], [0.707, 1.694, 6.345], [6.186, 9.282, 5.703], [2.077, 8.446, 6.466], [9.853, 7.606, 6.034], [4.667, 9.713, 6.091], [6.063, 8.242, 15.37], [6.071, 6.553, 10.756], [9.894, 5.265, 12.305], [8.552, 6.248, 10.282], [0.854, 7.152, 8.663], [9.996, 6.135, 10.999], [7.365, 2.613, 7.338], [6.743, 4.89, 8.784], [4.688, 10.034, 7.68], [3.643, 10.17, 10.232], [10.351, 7.658, 11.74], [1.133, 8.437, 9.639], [9.841, 9.363, 15.078], [10.065, 7.369, 7.66], [2.804, 2.816, 5.06], [7.881, 3.848, 8.256], [6.135, 9.582, 9.755], [8.77, 2.443, 10.846], [1.689, 9.894, 7.07], [1.978, 3.761, 7.337], [3.638, 3.735, 17.756], [7.093, 7.487, 8.48], [3.549, 8.567, 5.79], [7.71, 10.076, 7.727], [4.528, 7.032, 10.757], [3.638, 9.637, 11.824], [2.926, 2.761, 8.206], [8.186, 3.61, 5.041], [1.425, 3.113, 5.951], [4.254, 7.826, 9.341], [6.457, 4.987, 15.233], [9.18, 9.614, 17.644], [7.389, 9.017, 8.909], [10.33, 2.445, 11.282], [7.864, 2.673, 12.152], [0.81, 8.828, 11.151], [9.304, 6.249, 5.298], [7.235, 2.443, 5.716], [7.643, 9.903, 6.116], [7.726, 0.898, 5.425], [8.677, 3.42, 9.566], [3.555, 5.762, 10.951], [0.268, 4.088, 5.381], [0.856, 7.983, 5.482], [8.231, 4.936, 23.906], [7.409, 0.624, 19.229], [1.687, 3.184, 23.53], [9.732, 4.938, 20.376], [8.229, 1.437, 23.902], [0.216, 10.185, 22.145], [9.602, 8.434, 22.432], [1.643, 7.342, 18.234], [3.754, 8.496, 20.252], [0.214, 3.186, 22.143], [3.054, 7.547, 16.601], [6.637, 7.033, 19.106], [8.928, 3.117, 18.487], [2.939, 10.192, 21.947], [0.85, 9.98, 19.256], [1.688, 10.185, 23.533], [1.688, 6.683, 23.526], [6.939, 6.684, 23.534], [4.181, 6.714, 18.16], [0.292, 3.368, 19.574], [4.354, 8.436, 22.429], [2.7, 10.454, 19.752], [2.982, 8.436, 23.899], [9.37, 10.235, 19.547], [8.445, 6.489, 19.824], [7.244, 4.759, 19.813], [6.935, 3.184, 23.531], [2.051, 9.229, 12.086], [7.564, 2.663, 19.787], [10.442, 8.139, 17.023], [0.539, 1.435, 23.959], [3.912, 10.297, 18.149], [2.982, 4.934, 23.897], [9.602, 1.435, 22.431], [0.818, 0.457, 15.336], [5.791, 8.438, 23.959], [5.464, 3.183, 22.141], [2.38, 1.879, 15.93], [4.171, 1.364, 20.365], [0.491, 4.192, 15.138], [3.49, 3.21, 19.738], [2.94, 6.686, 21.943], [2.655, 5.837, 15.861], [5.466, 6.686, 22.144], [4.349, 1.434, 22.431], [0.541, 4.937, 23.956], [9.414, 6.67, 18.126], [8.19, 10.185, 21.948], [6.937, 10.185, 23.531], [9.6, 4.935, 22.432], [8.232, 8.435, 23.904], [5.694, 5.206, 18.622], [0.541, 8.432, 23.957], [2.815, 6.578, 19.715], [2.087, 3.931, 16.275], [6.365, 1.276, 15.412], [7.938, 4.613, 14.627], [9.901, 6.797, 15.65], [1.863, 1.989, 19.502], [8.188, 6.685, 21.948], [0.216, 6.684, 22.137], [5.79, 4.934, 23.956], [9.166, 8.408, 20.32], [9.628, 1.633, 20.352], [4.353, 4.934, 22.427], [5.788, 1.434, 23.957], [2.935, 3.18, 21.944], [2.981, 1.436, 23.907], [4.359, 5.086, 20.261], [8.186, 3.188, 21.947], [5.711, 2.995, 18.925], [5.468, 10.186, 22.138], [5.125, 3.668, 11.548], [1.918, 4.71, 19.902], [8.064, 10.438, 15.848], [5.283, 4.018, 14.738], [2.535, 3.383, 11.916], [4.461, 8.323, 15.39], [4.713, 1.694, 16.844], [5.709, 2.275, 13.166], [3.914, 0.473, 12.635], [1.646, 9.05, 16.212], [4.404, 8.204, 11.91], [9.681, 1.48, 15.66], [9.799, 3.186, 13.589], [0.922, 1.148, 13.54], [6.561, 8.912, 16.785], [9.254, 4.703, 16.732], [1.723, 1.504, 11.695], [5.857, 9.198, 19.012], [0.763, 3.93, 17.714], [8.841, 7.343, 13.869]]}, "structure_after_r2SCAN": {"cell_angstrom": [10.5, 10.5, 29.0], "elements": "O O O Si O O Si Si O O O O O O Si O O Si Si O O O Si O O Si Si Si Si O O O Si Si O O O O O O O O O Si O Si O O O O O O Si Si Si O Si O Si O Si O O Si O Si Si O O O O O O O Hf O O O Hf O O O Hf O O O O Hf Hf Hf O Hf Hf Hf O Hf Hf O Hf O Hf Hf O O O Hf Hf O O O O O Hf O O O Hf O O O Hf Hf O Hf O Hf Hf O O O O O O O O O Hf O O O O O O O O O Lu O O O Pm Pm O O O O Pm O O Pm Lu Pm O Pm", "tags": "00101011101100111000011000001111010101111000110011001100011111110000110021212221121112122211212111211121221221111212221222212111111222112222121211111111111111111111", "positions_angstrom": [[1.993, 1.491, 8.635], [4.124, 2.274, 7.238], [0.166, 10.336, 10.968], [9.264, 4.665, 5.714], [8.756, 9.046, 9.818], [5.684, 2.677, 5.207], [4.644, 9.434, 9.187], [3.718, 4.118, 11.034], [8.388, 1.012, 10.317], [8.797, 4.752, 7.269], [6.928, 5.085, 16.768], [0.594, 5.976, 9.748], [2.145, 7.383, 7.699], [10.11, 0.345, 8.391], [7.159, 6.268, 9.571], [6.885, 6.764, 14.834], [3.451, 3.495, 9.505], [0.971, 0.713, 7.628], [4.201, 2.12, 5.633], [4.209, 0.537, 5.271], [8.827, 8.846, 5.724], [7.362, 9.13, 14.236], [9.489, 10.478, 9.835], [0.707, 1.694, 6.345], [6.186, 9.282, 5.703], [2.077, 8.446, 6.466], [9.853, 7.606, 6.034], [4.667, 9.713, 6.091], [6.365, 8.32, 15.255], [6.115, 6.585, 10.75], [9.987, 5.311, 12.32], [8.598, 6.26, 10.287], [0.854, 7.152, 8.663], [10.038, 6.166, 11.012], [7.365, 2.613, 7.338], [6.764, 4.907, 8.786], [4.688, 10.034, 7.68], [3.671, 10.212, 10.233], [10.404, 7.71, 11.729], [1.151, 8.452, 9.622], [10.049, 9.501, 14.922], [10.065, 7.369, 7.66], [2.804, 2.816, 5.06], [7.881, 3.848, 8.256], [6.159, 9.601, 9.758], [8.829, 2.479, 10.874], [1.689, 9.894, 7.07], [1.978, 3.761, 7.337], [3.84, 3.853, 17.626], [7.137, 7.497, 8.481], [3.549, 8.567, 5.79], [7.71, 10.076, 7.727], [4.574, 7.063, 10.756], [3.72, 9.691, 11.839], [2.926, 2.761, 8.206], [8.186, 3.61, 5.041], [1.425, 3.113, 5.951], [4.277, 7.851, 9.338], [6.827, 5.099, 15.13], [9.483, 9.81, 17.515], [7.411, 9.025, 8.922], [10.395, 2.499, 11.254], [7.974, 2.722, 12.217], [0.882, 8.872, 11.137], [9.304, 6.249, 5.298], [7.235, 2.443, 5.716], [7.643, 9.903, 6.116], [7.726, 0.898, 5.425], [8.676, 3.415, 9.564], [3.619, 5.78, 10.928], [0.268, 4.088, 5.381], [0.856, 7.983, 5.482], [8.455, 5.126, 23.788], [7.626, 0.728, 19.066], [1.911, 3.373, 23.412], [9.948, 5.119, 20.261], [8.453, 1.626, 23.784], [0.439, 10.374, 22.027], [9.826, 8.623, 22.314], [1.891, 7.492, 18.108], [4.042, 8.697, 20.11], [0.437, 3.375, 22.025], [3.291, 7.638, 16.437], [6.843, 7.228, 19.034], [9.145, 3.334, 18.343], [3.162, 10.381, 21.829], [1.116, 10.149, 19.173], [1.912, 10.374, 23.415], [1.912, 6.872, 23.408], [7.162, 6.873, 23.416], [4.408, 6.852, 18.011], [0.516, 3.564, 19.453], [4.578, 8.626, 22.311], [2.973, 10.622, 19.645], [3.206, 8.626, 23.781], [9.616, 10.408, 19.427], [8.654, 6.67, 19.718], [7.46, 4.924, 19.717], [7.158, 3.373, 23.413], [2.123, 9.271, 12.075], [7.795, 2.841, 19.634], [10.712, 8.27, 16.964], [0.763, 1.625, 23.841], [4.215, 10.502, 18.031], [3.206, 5.123, 23.779], [9.825, 1.624, 22.313], [1.033, 0.586, 15.233], [6.014, 8.627, 23.841], [5.688, 3.373, 22.023], [2.626, 1.982, 15.847], [4.401, 1.56, 20.247], [0.685, 4.269, 15.048], [3.699, 3.393, 19.618], [3.164, 6.875, 21.825], [2.887, 5.931, 15.716], [5.69, 6.875, 22.026], [4.573, 1.623, 22.313], [0.765, 5.126, 23.838], [9.627, 6.824, 18.02], [8.413, 10.374, 21.83], [7.161, 10.374, 23.413], [9.824, 5.124, 22.314], [8.456, 8.624, 23.786], [5.944, 5.389, 18.502], [0.765, 8.621, 23.839], [3.068, 6.751, 19.591], [2.291, 4.042, 16.149], [6.509, 1.388, 15.347], [8.307, 4.63, 14.626], [10.237, 6.932, 15.583], [2.076, 2.169, 19.399], [8.412, 6.874, 21.83], [0.44, 6.873, 22.019], [6.013, 5.124, 23.838], [9.417, 8.58, 20.194], [9.823, 1.822, 20.218], [4.577, 5.124, 22.309], [6.012, 1.623, 23.839], [3.159, 3.369, 21.826], [3.204, 1.625, 23.789], [4.595, 5.261, 20.13], [8.41, 3.377, 21.829], [5.952, 3.153, 18.745], [5.692, 10.375, 22.02], [5.138, 3.614, 11.523], [2.15, 4.899, 19.787], [8.265, 10.602, 15.754], [5.646, 4.177, 14.575], [2.528, 3.496, 11.923], [4.763, 8.315, 15.25], [4.894, 1.855, 16.826], [5.897, 2.369, 13.188], [4.072, 0.519, 12.629], [1.895, 9.178, 16.066], [4.462, 8.244, 11.897], [9.886, 1.618, 15.518], [9.993, 3.272, 13.538], [1.112, 1.299, 13.449], [6.83, 8.987, 16.683], [9.549, 4.909, 16.623], [1.838, 1.596, 11.573], [6.098, 9.37, 18.835], [0.993, 4.139, 17.608], [9.141, 7.596, 13.873]]}, "notes_on_the_results": {"known_limit": "Where our DFT code holds a lanthanide's 4f shell in the core, it uses pslibrary's PAW files with an added f projector. That projector was set by agreement with VASP, so a repeat in VASP isn't wholly independent. "}, "run_times": ["melt and quench of 2 cells with the learned potential PET-MAD, 64 runs (164 atoms): 3,929 to 6,379 s each on 4 vCPUs (AMD EPYC).", "r²SCAN relaxation in our DFT code, 128 runs (164 atoms): 197 to 1,053 s each on 16 vCPUs (AMD EPYC, Intel Xeon).", "HSE06 single point in our DFT code, 4 runs (164 atoms): 778 to 956 s each on 16 vCPUs (AMD EPYC, Intel Xeon)."]}